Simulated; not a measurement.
{"formula": "Ag4In5Ga", "space_group": "C2/m", "property": "orbital make-up of the electronic states", "method": {"name": "r²SCAN, with Löwdin's projections of the states", "program": "our DFT code", "known_error": "In our tests on 61 crystals, our DFT code and VASP agreed within 0.05 eV on a centre and 1 point on a share nine times in ten, but another choice of orbitals often changes a share by 10 to 60% of itself, and typically moves a centre by 0.1 eV, or by 0.3 for an early metal's d and 0.7 for a metal's p."}, "notes": ["Our DFT code projects the states on free atoms' orbitals, made orthogonal by Löwdin's method, and our own script averages over energy, so counts and shares are approximate.", "A shell's centre is the mean energy of the middle 80% of its filled states, over all its element's atoms, and its marks are the means around their 10% and 90% points. Its count includes its share of the bonds, so a formally empty shell has one too.", "Energies are from the Fermi level, and states are counted down to −12 eV, or −17 for In 5s, In 5p, Ga 4s and Ga 4p. A shell may have gaps between its marks, so its centre is a mean and needn't be a level. Weight in a distant band can pull a mark far out, and the centre too.", "Densities of states are of both spins, and are converged to about 5%, except beside narrow peaks and in dips. Those at the Fermi level are averaged over about 0.1 eV, so beside a steep edge they take in its tail.", "The rest of the states lies in shells that aren't named, such as most elements' outer s, or in no orbital, as between the atoms. Most metals' empty p shells aren't projected on, so their neighbours' counts and shares take in part of that weight.", "These states are calculated without spin–orbit coupling, which would split In 5p."], "structure": {"cell": {"a": 15.421, "b": 3.301, "c": 8.845, "beta": 105.53}, "sites": [["Ag", "4i", 0.1205, 0, 0.3146], ["Ag", "4i", 0.457, 0, 0.2408], ["In", "2a", 0, 0, 0], ["In", "4i", 0.3144, 0, 0.3947], ["In", "4i", 0.3131, 0, 0.9227], ["Ga", "2c", 0, 0, 0.5]], "relaxed_in": "r²SCAN", "starting_structure": "a calculated one from the Alexandria database"}, "values": {"filled_shells": {"Ag 4d": {"electrons_per_atom": 9.8, "centre_eV": -5.22, "lower_mark_eV": -6.1, "upper_mark_eV": -4.1}, "In 5s": {"electrons_per_atom": 1.3, "centre_eV": -4.97, "lower_mark_eV": -8.5, "upper_mark_eV": -1.0}, "In 5p": {"electrons_per_atom": 2.0, "centre_eV": -3.48, "lower_mark_eV": -7.6, "upper_mark_eV": -0.5}, "Ga 4s": {"electrons_per_atom": 1.4, "centre_eV": -5.83, "lower_mark_eV": -9.0, "upper_mark_eV": -1.0}, "Ga 4p": {"electrons_per_atom": 2.2, "centre_eV": -3.61, "lower_mark_eV": -7.3, "upper_mark_eV": -0.6}}, "states_at_the_fermi_level_per_eV_per_atom": 0.35, "mean_states_per_eV_per_atom_in_ranges_from_the_fermi_level": {"−1.5 to 0 eV": 0.36, "−0.3 to 0 eV": 0.34, "0 to 0.3 eV": 0.35, "0 to 1.5 eV": 0.34}, "shares_at_the_fermi_level_percent": {"In 5p": 52, "In 5s": 18, "Ga 4p": 9, "Ag 4d": 5, "Ga 4s": 3, "the rest": 13}, "states_at_the_fermi_level_per_eV_per_atom_of_its_element": {"Ag 4d": 0.046, "In 5s": 0.12, "In 5p": 0.36, "Ga 4s": 0.11, "Ga 4p": 0.33}}, "ground_state": {"method": "r²SCAN", "program": "our DFT code", "energy_above_hull_meV_per_atom": 84, "magnetic_order": "none"}, "notes_on_the_results": {"notes": ["Within 1.5 eV of the Fermi level the density of states, per eV and atom and averaged over about 0.1 eV, is highest (0.39) at −1.30 eV. Within 1.5 eV of the Fermi level it is lowest (0.31) at +0.40 eV."]}, "run_times": {"this_property": ["Our DFT code, r²SCAN single point with density of states (10 atoms, 484 k-points, 3,200-point k-mesh for the density of states): 88 s on 16 vCPUs (AMD EPYC)."]}}